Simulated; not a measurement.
{"formula": "HgCdTeSe", "space_group": "R3m", "property": "surface energy and work function", "of": {"face": "(0 0 0 1)", "terminations": ["half a plane of Hg, with Se at 2.67 Å beneath it as cut", "half a plane of Hg, with Te at 1.04 Å beneath it as cut"]}, "method": {"name": "r²SCAN+rVV10 on a slab", "program": "dft", "known_error": "In our r²SCAN tests, work functions were 0.2 eV too low on average and up to 0.7 (37 faces of 16 crystals), and five elements' mean surface energies within 21% of measurement; compounds' are untested."}, "notes": ["The surface stress is rough: in our test on one face of a metal, it went from 0.8 to 1.9 N/m with the mesh and the thickness.", "The cut leaves half of one plane on each side, and a face that ends in a whole plane can have very different values.", "The cut breaks 8.7 Hg–Te (2.79 Å) and 2.9 Hg–Se (2.67 Å) bonds per nm², for the two new faces together.", "The slab's two sides differ, so its energy and stress are their means, and any pair of numbers is in the order of the terminations.", "The slab is bare and stoichiometric. A learned potential (PET-OMat) chose its cut and starting positions, from which r²SCAN+rVV10 relaxed it, with its middle held. A reconstruction may have been missed, and no other thickness was tried.", "The values leave out spin–orbit coupling."], "caution": "Some of these results are doubtful; see the notes after them.", "structure": {"cell": {"a": 4.474, "c": 21.856}, "sites": [["Hg", "3a", 0, 0, 0], ["Cd", "3a", 0, 0, 0.4892], ["Te", "3a", 0, 0, 0.6189], ["Se", "3a", 0, 0, 0.122]], "relaxed_in": "r²SCAN+rVV10", "starting_structure": "a calculated one from the Alexandria database", "slab": {"atoms": 16, "thickness_A": 14.6, "surface_cell": {"a": 4.47, "b": 7.75, "gamma": 90.0}}}, "values": {"mean_surface_energy_J_per_m2": 0.7, "work_function_eV": [5.24, 5.48], "mean_tensile_surface_stress_averaged_over_directions_N_per_m": 1.2, "outer_atoms_move_out_from_slab_middle_A": [{"Hg": -0.93}, {"Hg": -0.97}]}, "ground_state": {"method": "r²SCAN+rVV10", "program": "dft", "energy_above_hull_meV_per_atom": 41, "magnetic_order": "none"}, "notes_on_the_results": {"notes": ["Relaxing moves Hg atoms by up to 2.7 Å, so the values are of a face that has rearranged, and may no longer end as it was cut.", "Another cut of this face gives 0.63 J/m², as the mean of its two sides.", "The remaining notes are on the crystal's structure and ground state.", "The ground state's bands, in r²SCAN+rVV10, touch or overlap only slightly, and that functional can close a real gap."]}, "run_times": {"this_property": ["The learned potential PET-OMat, first guess at the structure, which DFT may not use (4 atoms): 8 s on 4 vCPUs (Intel Xeon).", "The learned potential PET-OMat, screening and relaxations of candidate slabs, 3 runs (at most 112 atoms): from 29 s (1 face) to 3.5 min (12 faces) on 16 vCPUs (AMD EPYC), summing to 4.6 min.", "r²SCAN+rVV10 relaxation in a fixed cell, 5 runs (cell with vacuum): from 21 s (8 atoms, 81 k-points, 8 steps) to 2.1 min (32 atoms, 25 k-points, 6 steps) on 16 vCPUs (AMD EPYC), summing to 6.7 min.", "r²SCAN+rVV10 single point, 6 runs: from 44 s (16 atoms, 91 k-points, cell with vacuum) to 1.8 min (32 atoms, 49 k-points, cell with vacuum) on 16 vCPUs (AMD EPYC), summing to 7.0 min.", "r²SCAN+rVV10 single point, 4 runs: from 26 s (8 atoms, 169 k-points, cell with vacuum) to 2.1 min (4 atoms, 1,547 k-points) on 4 vCPUs (AMD EPYC), summing to 5.7 min.", "r²SCAN+rVV10 single point with band energies (28 atoms, 49 k-points, bands at 20 k-points, cell with vacuum): 2.0 min on 16 vCPUs (AMD EPYC).", "Together these used 5.8 vCPU-hours.", "These runs were for 5 cuts of its faces together."]}}